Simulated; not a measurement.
{"formula": "BaCo2Si2O7", "space_group": "C2/c", "property": "relaxed structure and formation energy", "method": {"name": "r²SCAN+U (U = 2.3 eV on Co)", "program": "dft", "known_error": "On oxides and halides with a U in our tests, it missed measured formation enthalpies by 0.03 eV per atom and volumes by 1% on average. Its competing phases and elements may have used any of our builds. Put on one zero, their energies agreed within 0.13 meV per atom in nine of ten, but about one magnetic run in fifty ended in another state."}, "notes": ["A learned potential took the relaxation's first steps, and DFT finished it. No distortion of lower symmetry was looked for, except any that an order of spins or orbitals brings, so the crystal may be unstable against one.", "The hull is built from a list of measured and predicted phases of these elements, in the same method. Most of those were relaxed by a learned potential and then loosely by DFT, which in a few left the potential's cell as it was.", "The energies of the metals with a U, and of O₂, F₂ and Cl₂, each have a shift that is fitted to measured formation enthalpies.", "A label such as Co1 counts that element's sites, in the structure's order.", "The formation energy is relative to bcc Ba, Co's fitted energy, diamond Si and O₂'s fitted energy.", "Our list of phases has no other structure of this formula, so none was compared.", "In our tests on oxides, the gap in r²SCAN with a U missed measured ones by 0.5 eV on average, and was about as often too wide as too narrow.", "r²SCAN+U can choose the wrong magnetic order, or give one to a crystal that really has none."], "caution": "Some of these results are doubtful; see the notes after them.", "values": {"formation_energy_eV_per_atom": -2.613, "energy_above_hull_meV_per_atom": 0, "band_gap_eV": 3.52, "gap_is_direct": false, "least_direct_gap_eV": 3.54, "density_g_per_cm3": 4.41, "volume_Å3_per_atom": 13.3, "magnetic_order": "ferrimagnetic", "kind_of_order_is_decided_in_this_method": true, "net_moment_μB_per_formula_unit": 0.0, "dimensions_of_bonding": 3, "is_polar": false, "nearest_neighbours_Å": {"Si–O": 1.61, "Co–O": 1.97, "Ba–O": 2.69}, "neighbours": {"Ba": "8 O at 2.69 to 3.14 Å [1 more O at 3.46 Å]", "Co1": "6 O (2 at 2.01, 2 at 2.03 and 2 at 2.68 Å)", "Co2": "4 O (2 at 1.97 and 2 at 1.99 Å) [CoO₄ tetrahedron]", "Co3": "5 O (4 at 1.99 to 2.05 and 1 at 2.35 Å)", "Si1 and Si2": "4 O at 1.61 to 1.66 Å [SiO₄ tetrahedron, angles 103 to 115°]", "O1": "1 Si at 1.64 Å, 2 Co at 1.99 and 2.05 Å and 1 Ba at 3.00 Å", "O2": "1 Si at 1.63 Å and 2 Co at 1.99 and 2.03 Å", "O3": "2 Si at 1.66 Å (125° apart) and 1 Ba at 2.85 Å", "O4": "1 Si at 1.62 Å, 1 Co at 1.99 Å (Si–O–Co 124°) and 2 Ba at 2.78 and 3.00 Å", "O5": "1 Si at 1.61 Å, 1 Co at 2.01 Å (Si–O–Co 135°) and 2 Ba at 2.72 and 3.14 Å", "O6": "1 Si at 1.63 Å, 2 Co at 1.97 and 2.68 Å and 1 Ba at 2.69 Å", "O7": "1 Si at 1.62 Å, 2 Co at 2.01 and 2.35 Å and 1 Ba at 2.72 Å"}, "shortest_distances_of_other_pairs_Å": {"Co–Si": 2.78, "Si–Si": 2.95, "Co–Co": 3.22, "Ba–Co": 3.53, "Ba–Si": 3.64}, "lowest_mixture_of_other_formulas": [{"formula": "Co2SiO4", "space_group": "Pnma", "share_of_atoms": 0.467, "formation_energy_eV_per_atom": -2.074, "structure_is_from": "the Materials Project"}, {"formula": "Ba2CoSi2O7", "space_group": "C2/c", "share_of_atoms": 0.4, "formation_energy_eV_per_atom": -3.003}, {"formula": "BaSi2O5", "space_group": "Pnma", "share_of_atoms": 0.133, "formation_energy_eV_per_atom": -3.268, "structure_is_from": "the Materials Project"}], "energy_above_that_mixture_meV_per_atom": -9}, "measured": ["Measured at an unlisted temperature: a = 7.213 Å, b = 12.781 Å, c = 13.762 Å and β = 90.30° (Adams et al., Inorganic Chemistry, 1996; COD 9015552). The relaxed volume is 0.6% larger. In the measured cell, the relaxed fractional coordinates put every atom within 0.03 Å of its measured place.", "Measured: volume 13.22 Å³/atom (diffraction)."], "structure": {"cell": {"a": 7.246, "b": 12.814, "c": 13.745, "beta": 90.22}, "sites": [["Ba", "8f", 0.1982, 0.0185, 0.1222], ["Co", "4e", 0, 0.229, 0.25], ["Co", "4e", 0, 0.7728, 0.25], ["Co", "8f", 0.0315, 0.2294, 0.5105], ["Si", "8f", 0.1765, 0.3938, 0.6186], ["Si", "8f", 0.2097, 0.3773, 0.134], ["O", "8f", 0.0043, 0.3185, 0.8668], ["O", "8f", 0.0726, 0.2786, 0.1156], ["O", "8f", 0.0879, 0.4867, 0.1221], ["O", "8f", 0.1238, 0.111, 0.9436], ["O", "8f", 0.1692, 0.1153, 0.2977], ["O", "8f", 0.219, 0.1357, 0.7544], ["O", "8f", 0.2494, 0.1357, 0.489]], "relaxed_in": "r²SCAN+U (U = 2.3 eV on Co)", "before_relaxation": {"source": "a measured one from the Crystallography Open Database", "space_group": "C2/c", "cell": {"a": 7.213, "b": 12.781, "c": 13.762, "beta": 90.3}, "sites": [["Ba", "8f", 0.196, 0.0194, 0.1221], ["Co", "4e", 0, 0.2305, 0.25], ["Co", "4e", 0, 0.7717, 0.25], ["Co", "8f", 0.0321, 0.2301, 0.5105], ["Si", "8f", 0.1767, 0.3944, 0.6191], ["Si", "8f", 0.2092, 0.3767, 0.1337], ["O", "8f", 0.0038, 0.3182, 0.867], ["O", "8f", 0.0721, 0.2782, 0.1144], ["O", "8f", 0.0862, 0.487, 0.1218], ["O", "8f", 0.1251, 0.1112, 0.9439], ["O", "8f", 0.1703, 0.1154, 0.2963], ["O", "8f", 0.2213, 0.1366, 0.7543], ["O", "8f", 0.2481, 0.1347, 0.488]]}}, "notes_on_the_results": {"notes": ["Through its 8 O, Ba shares edges with 2 Ba, 2 Co and 1 Si, and corners with 6 Co and 7 Si. Through its 6 O, Co1 shares edges with 2 Ba and 2 Si, and corners with 2 Ba, 4 Co (Co–O–Co 103 to 127°) and 2 Si. Through its 4 O, Co2 shares corners with 4 Ba, 4 Co (Co–O–Co 103 to 110°) and 4 Si. Through its 5 O, Co3 shares edges with 1 Ba, 1 Co and 1 Si, and corners with 3 Ba, 2 Co (Co–O–Co 110 to 127°) and 3 Si. Through its 4 O, Si1 shares edges with 1 Ba and 1 Co, and corners with 3 Ba, 3 Co and 1 Si (Si–O–Si 125°). Through its 4 O, Si2 shares an edge with 1 Co, and corners with 4 Ba, 3 Co and 1 Si (Si–O–Si 125°).", "The relaxed crystal is itself among the listed phases, one from the Materials Project, and the Materials Project or the COD lists a sample in its space group.", "Its opposed Co moments are equal, as in an antiferromagnet, and it counts as ferrimagnetic only because no symmetry relates their sites.", "Occupations of the d shells' natural orbitals, out of 1 for each spin, with U = 2.3 eV on Co: Co1, majority 1.00 × 3, 0.99 × 2 and minority 1.00, 0.99, 0.11, 0.10, 0.06; Co2, majority 1.00 × 2, 0.99 × 3 and minority 1.00, 0.99, 0.10, 0.09 × 2; Co3, majority 1.00 × 3, 0.99 × 2 and minority 0.99 × 2, 0.12, 0.09, 0.06.", "The electrons with a U may settle in several states, and this is the lowest that a search found in this cell.", "The band gap is indirect, from the zone-boundary point k = (0, 1, 0) to the zone-boundary point k = (0.5, 0.5, −0.5). Both edges of the gap belong to the spin of the negative moments. The least direct gap within one spin lies at Γ. Here k is in the reciprocal axes of the conventional cell."]}, "run_times": {"relaxation_and_ground_state": ["The learned potential PET-OMat, first guess at the structure, which DFT may not use (48 atoms): 11 s on 4 vCPUs (Intel Xeon).", "r²SCAN+U single point, 64 runs (spin-polarised): from 16 s (48 atoms, 16 k-points, light settings) to 1.9 min (96 atoms, 40 k-points) on 16 vCPUs, summing to 40 min.", "r²SCAN+U search for the lowest filling of the orbitals, 2 runs (48 atoms, 4 k-points, spin-polarised, light settings): 68 s to 5.9 min each on 4 vCPUs (AMD EPYC).", "r²SCAN+U relaxation (48 atoms, 16 k-points, spin-polarised, 6 steps): 44 s on 16 vCPUs (AMD EPYC).", "r²SCAN+U single point (48 atoms, 16 k-points, light settings): 25 s on 16 vCPUs (AMD EPYC).", "r²SCAN+U single point with band energies, 2 runs (48 atoms, 80 k-points, spin-polarised): 2.0 min (bands at 58 k-points) and 2.9 min (bands at 51 k-points) on 16 vCPUs (AMD EPYC).", "Together these used 13 vCPU-hours."]}}